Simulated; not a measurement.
{"formula": "In10IrS10", "space_group": "Pbam", "property": "orbital make-up of the electronic states", "method": {"name": "r²SCAN+rVV10, with Löwdin's projections of the states", "program": "our DFT code", "known_error": "In our tests on 61 crystals, our DFT code and VASP agreed within 0.05 eV on a centre and 1 point on a share nine times in ten, but another choice of orbitals often changes a share by 10 to 60% of itself, and typically moves a centre by 0.1 eV, or by 0.3 for an early metal's d and 0.7 for a metal's p."}, "notes": ["Our DFT code projects the states on free atoms' orbitals, made orthogonal by Löwdin's method, and our own script averages over energy, so counts and shares are approximate.", "A shell's centre is the mean energy of the middle 80% of its filled states, over all its element's atoms, and its marks are the means around their 10% and 90% points. Its count includes its share of the bonds, so a formally empty shell has one too.", "Energies are from the Fermi level, and states are counted down to −12 eV, or −17 for In 5s, In 5p and S 3p. A shell may have gaps between its marks, so its centre is a mean and needn't be a level. Weight in a distant band can pull a mark far out, and the centre too.", "Densities of states are of both spins, and are converged to about 5%, except beside narrow peaks and in dips. Those at the Fermi level are averaged over about 0.1 eV, so beside a steep edge they take in its tail.", "The rest of the states lies in shells that aren't named, such as most elements' outer s, or in no orbital, as between the atoms. Most metals' empty p shells aren't projected on, so their neighbours' counts and shares take in part of that weight.", "These states are calculated without spin–orbit coupling, which would split In 5p and Ir 5d.", "The remaining notes are on the crystal's structure and ground state.", "r²SCAN+rVV10 can give a metal moments that are too large, or that the real one lacks, and can choose the wrong order."], "structure": {"cell": {"a": 11.383, "b": 11.875, "c": 7.591}, "sites": [["In", "4e", 0, 0, 0.2219], ["In", "4g", 0.1464, 0.3353, 0], ["In", "4h", 0.1359, 0.2777, 0.5], ["In", "8i", 0.1262, 0.5836, 0.2501], ["Ir", "2c", 0, 0.5, 0], ["S", "4g", 0.1171, 0.8824, 0], ["S", "4h", 0.0808, 0.724, 0.5], ["S", "4h", 0.228, 0.4605, 0.5], ["S", "8i", 0.1622, 0.1682, 0.2267]], "relaxed_in": "r²SCAN+rVV10", "starting_structure": "a calculated one from the Open Quantum Materials Database"}, "values": {"filled_shells": {"In 5s": {"electrons_per_atom": 1.1, "centre_eV": -5.1, "lower_mark_eV": -10.1, "upper_mark_eV": -1.1}, "In 5p": {"electrons_per_atom": 1.5, "centre_eV": null, "lower_mark_eV": null, "upper_mark_eV": -1.2}, "Ir 5d": {"electrons_per_atom": 8.1, "centre_eV": -1.95, "lower_mark_eV": -3.4, "upper_mark_eV": -1.2}, "S 3p": {"electrons_per_atom": 4.6, "centre_eV": -3.03, "lower_mark_eV": -5.8, "upper_mark_eV": -1.2}}, "states_at_the_fermi_level_per_eV_per_atom": 0.045, "mean_states_per_eV_per_atom_in_ranges_from_the_fermi_level": {"−1.5 to 0 eV": 0.42, "−0.3 to 0 eV": 0.15, "0 to 0.3 eV": 0.048, "0 to 1.5 eV": 0.095}, "shares_at_the_fermi_level_percent": {"S 3p": 39, "In 5s": 28, "In 5p": 26, "Ir 5d": 1, "the rest": 5}, "states_at_the_fermi_level_per_eV_per_atom_of_its_element": {"In 5s": 0.027, "In 5p": 0.025, "Ir 5d": 0.012, "S 3p": 0.038}}, "ground_state": {"method": "r²SCAN+rVV10", "program": "our DFT code", "energy_above_hull_meV_per_atom": 45, "magnetic_order": "ferromagnetic"}, "notes_on_the_results": {"notes": ["Part of In 5p lies far down, among the s bands, which pull its lower mark down to −13.1 eV, and can pull its centre too, which comes out at −4.90 eV, so neither is given as a value.", "Within 1.5 eV of the Fermi level the density of states, per eV and atom and averaged over about 0.1 eV, is highest (0.90) at −1.40 eV. Within 1.5 eV of the Fermi level it is lowest (0.013) at the upper end of that range."]}, "run_times": {"this_property": ["Our DFT code, r²SCAN+rVV10 single point with density of states (42 atoms, 45 k-points, 324-point k-mesh for the density of states, spin-polarised): 4.6 min on 16 vCPUs (AMD EPYC)."]}}